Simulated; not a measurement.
{"formula": "BaBiO3", "space_group": "Fm-3m", "property": "lattice thermal conductivity", "of": {"temperature_K": 300}, "method": {"name": "harmonic phonons by finite displacements in r²SCAN", "program": "Our DFT code for the forces and phonopy 4.13 for the interpolation, with our own scripts for the force constants and sums", "known_error": "In our tests of r²SCAN, 11 of 136 crystals with a measured structure had an imaginary mode, and in 7 crystals whose lowest mode was at 20i to 73i cm⁻¹, VASP's lay within 9 cm⁻¹ of it."}, "notes": ["The electrons are smeared by 0.15 eV, which weakens any anomaly that comes from the Fermi surface.", "In a metal an imaginary mode can depend on the functional: in our test on a compound without moments, one of about 70i cm⁻¹ in r²SCAN was a real 75 in PBEsol.", "The k-points can move a metal's low modes far: in our tests a denser mesh raised one by half in one metal, and made a large imaginary one real in another.", "The vibrations are calculated without spin–orbit coupling, which can shift them with such heavy atoms."], "caution": "Some of these results are doubtful; see the notes after them.", "structure": {"cell": {"a": 8.742}, "sites": [["Ba", "8c", 0.25, 0.25, 0.25], ["Bi", "4a", 0, 0, 0], ["Bi", "4b", 0.5, 0.5, 0.5], ["O", "24e", 0.2418, 0, 0]], "relaxed_in": "r²SCAN", "starting_structure": "a calculated one from the Materials Project"}, "values": {"conductivity_W_per_m_K": null}, "ground_state": {"method": "r²SCAN", "program": "our DFT code", "energy_above_hull_meV_per_atom": 21, "magnetic_order": "none"}, "notes_on_the_results": {"notes": ["No conductivity was calculated, since the Boltzmann equation needs every phonon to be real.", "The imaginary modes weren't calculated again with more k-points, although too few can make one where the bands are steep.", "There are imaginary modes at 3 of the 3 wavevectors that were calculated. The lowest calculated mode is 130i cm⁻¹ at Γ. It has 100% of its kinetic energy on O. O moves furthest. So the crystal, as calculated, would distort at 0 K, unless zero-point motion prevents it. Heat can make such a structure stable, which harmonic phonons can't show.", "The remaining notes are on the crystal's structure and ground state.", "The crystal lies 21 meV per atom above another structure of this formula, a measured one (COD 2100570) in space group C2/m.", "The ground state's bands, in r²SCAN, touch or overlap only slightly, and that functional can close a real gap."]}, "run_times": {"this_property": ["Our DFT code, r²SCAN single point (10 atoms, 8×8×8 k-mesh): 6 s on 4 vCPUs (AMD EPYC).", "Our DFT code, r²SCAN single point, 12 runs: from 16 s (10 atoms, 8×8×8 k-mesh) to 43 s (20 atoms, 256 k-points) on 16 vCPUs (AMD EPYC), summing to 6.3 min.", "phonopy, phonon spectrum and thermal properties from given force constants (10 atoms): 2 s on 4 vCPUs (AMD EPYC).", "phonopy, phonon density of states from given force constants (10 atoms): 2 s on 4 vCPUs (AMD EPYC).", "Together these used 1.7 vCPU-hours."]}}